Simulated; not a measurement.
{"formula": "K5I4Cl", "space_group": "Immm", "property": "spin–orbit splittings at the band edges", "method": {"name": "r²SCAN with spin–orbit coupling", "program": "dft", "known_error": "In our tests on 11 semiconductors with no atom heavier than tellurium, r²SCAN's split-off energies were typically 5% under the measured ones (in Carrier and Wei, arXiv:cond-mat/0403409), while its gaps are usually too narrow, and its spin splittings have had only one test against measurement (Sakano et al., arXiv:1205.3005)."}, "notes": ["The bands, and so the gap, were made self-consistent with spin–orbit coupling, with no atom moved.", "The crystal has an inversion, which with time reversal keeps every level twofold, so no band's spins are split.", "The remaining notes are on the crystal's structure and ground state.", "The gap of a halide in r²SCAN+rVV10 is typically 25 to 35% too narrow, by our tests.", "With spin–orbit coupling a gap in r²SCAN+rVV10 is usually too narrow, so it needn't be nearer the real one than the gap without."], "values": {"r²SCAN_gap_without_the_coupling_eV": 4.6, "r²SCAN_gap_with_the_coupling_eV": 4.32, "valence_top_at": "Γ", "conduction_bottom_at": "Γ", "valence_spin_splitting_meV": 0, "valence_spin_splitting_coefficient_α_eV_Å": 0, "conduction_spin_splitting_meV": 0, "conduction_spin_splitting_coefficient_α_eV_Å": 0}, "structure": {"cell": {"a": 4.819, "b": 6.893, "c": 24.328}, "sites": [["K", "2a", 0, 0, 0], ["K", "4i", 0, 0, 0.2035], ["K", "4i", 0, 0, 0.4132], ["I", "4j", 0.5, 0, 0.0999], ["I", "4j", 0.5, 0, 0.3068], ["Cl", "2d", 0.5, 0, 0.5]], "relaxed_in": "r²SCAN+rVV10", "starting_structure": "a calculated one from the Alexandria database"}, "ground_state": {"method": "r²SCAN+rVV10", "program": "dft", "energy_above_hull_meV_per_atom": 17, "magnetic_order": "none"}, "notes_on_the_results": {"notes": ["Without the coupling, neither edge is a threefold level that lies clear of the other bands, so no split-off energy is given."]}, "run_times": {"this_property": ["r²SCAN single point, 2 runs (10 atoms): 10 s (25 k-points) and 18 s (96 k-points) on 4 vCPUs (Intel Xeon).", "r²SCAN single point with band energies (10 atoms, 25 k-points, bands at 59 k-points): 10 s on 16 vCPUs (Intel Xeon).", "r²SCAN single point with band energies (10 atoms, 25 k-points, bands at 4 k-points): 12 s on 4 vCPUs (Intel Xeon).", "r²SCAN+SOC single point with band energies (10 atoms, 25 k-points, with a search for the band edges over many further k-points): 18 s on 16 vCPUs (Intel Xeon).", "Together these used 10 vCPU-minutes."]}}